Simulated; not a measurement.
{"formula": "BaSr12Ca3", "space_group": "P4/mmm", "property": "magnetic moments under pressure", "method": {"name": "r²SCAN, from cells of slightly less and more volume with the shape and atoms relaxed, at 0 K", "program": "dft", "known_error": "In our tests of r²SCAN on three strongly magnetic metals, the net moment's fall with pressure was within 12% of the measured one in two of them, but three times too small in YFe₂, and in 29 crystals whose d ln m/d ln V was 1 or more, another meta-GGA found no magnetic order in half, and typically differed by a factor of two in the rest."}, "caution": "Some of these results are doubtful; see the notes after them.", "values": {"log_moment_slope_with_log_volume": null, "hydrostatic_bulk_modulus_GPa": 12.1}, "structure": {"cell": {"a": 6.016, "c": 24.264}, "sites": [["Ba", "1a", 0, 0, 0], ["Sr", "1c", 0.5, 0.5, 0], ["Sr", "1d", 0.5, 0.5, 0.5], ["Sr", "2h", 0.5, 0.5, 0.2574], ["Sr", "4i", 0, 0.5, 0.1339], ["Sr", "4i", 0, 0.5, 0.3787], ["Ca", "1b", 0, 0, 0.5], ["Ca", "2g", 0, 0, 0.2563]], "relaxed_in": "r²SCAN", "starting_structure": "a calculated one from the Alexandria database"}, "ground_state": {"method": "r²SCAN", "program": "dft", "energy_above_hull_meV_per_atom": 24, "magnetic_order": "ferromagnetic", "kind_of_order_is_decided_in_this_method": false}, "notes_on_the_results": {"notes": ["With 2% less and more volume (steps of 0.02 in ln V), and the shape and atoms relaxed, in the same magnetic order, the pressure changes by +0.25 and −0.24 GPa, which is a bulk modulus of 12.1 GPa. Each 1% of volume changes a by 0.37% and c by 0.26%.", "The integral of the spin density's size, which is 0.27 μB per atom, changes by −0.66% when squeezed and by +1.37% when stretched. Those make no single slope, as where the spin state changes. The squeezed side alone gives a d ln m/d ln V of 0.33 and the stretched side 0.68, and neither counts as a result.", "Its elastic constants didn't settle whether the structure is mechanically stable, and these results are for it with its symmetry kept.", "The remaining notes are on the crystal's structure and ground state.", "The magnetic order is undecided, since a rougher run with opposed spins, which are slight within the atomic spheres, ended near or below parallel spins and wasn't followed up. DFT often gives a metal weak moments that the real one lacks, so this one's may not be real."]}, "run_times": {"this_property": ["r²SCAN relaxation in a fixed cell, 7 runs (16 atoms, 98 k-points, spin-polarised): from 75 s (1 step) to 4.5 min (3 steps) on 16 vCPUs, summing to 17 min."]}}